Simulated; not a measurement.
{"formula": "CaMn2C2", "space_group": "I4/mmm", "property": "orbital make-up of the electronic states", "method": {"name": "r²SCAN, with Löwdin's projections of the states", "program": "our DFT code", "known_error": "In our tests on 61 crystals, our DFT code and VASP agreed within 0.05 eV on a centre and 1 point on a share nine times in ten, but another choice of orbitals often changes a share by 10 to 60% of itself, and typically moves a centre by 0.1 eV, or by 0.3 for an early metal's d and 0.7 for a metal's p."}, "notes": ["Our DFT code projects the states on free atoms' orbitals, made orthogonal by Löwdin's method, and our own script averages over energy, so counts and shares are approximate.", "A shell's centre is the mean energy of the middle 80% of its filled states, over all its element's atoms, and its marks are the means around their 10% and 90% points. Its count includes its share of the bonds, so a formally empty shell has one too.", "Energies are from the Fermi level, and states are counted down to −12 eV, or −17 for C 2p. A shell may have gaps between its marks, so its centre is a mean and needn't be a level. Weight in a distant band can pull a mark far out, and the centre too.", "Densities of states are of both spins, and are converged to about 5%, except beside narrow peaks and in dips. Those at the Fermi level are averaged over about 0.1 eV, so beside a steep edge they take in its tail.", "The rest of the states lies in shells that aren't named, such as most elements' outer s, or in no orbital, as between the atoms. Most metals' empty p shells aren't projected on, so their neighbours' counts and shares take in part of that weight.", "The empty d shell of Ca is projected on for the shares, and not for the counts.", "The d shell of Ca is wide enough to take in part of the neighbours' states, so its weight at the Fermi level can be too high.", "The remaining notes are on the crystal's structure and ground state.", "r²SCAN can give a metal moments that are too large, or that the real one lacks, and can choose the wrong order."], "caution": "The crystal's structure or ground state is in some doubt; see the notes after the results.", "structure": {"cell": {"a": 3.437, "c": 10.532}, "sites": [["Ca", "2a", 0, 0, 0], ["Mn", "4d", 0, 0.5, 0.25], ["C", "4e", 0, 0, 0.3434]], "relaxed_in": "r²SCAN", "starting_structure": "a calculated one from the Open Quantum Materials Database"}, "values": {"filled_shells": {"Mn 3d": {"electrons_per_atom": 5.8, "centre_eV": -3.06, "lower_mark_eV": -6.0, "upper_mark_eV": -0.9}, "C 2p": {"electrons_per_atom": 3.6, "centre_eV": -4.21, "lower_mark_eV": -5.9, "upper_mark_eV": -2.1}}, "states_at_the_fermi_level_per_eV_per_atom": 0.26, "mean_states_per_eV_per_atom_in_ranges_from_the_fermi_level": {"−1.5 to 0 eV": 0.45, "−0.3 to 0 eV": 0.25, "0 to 0.3 eV": 0.33, "0 to 1.5 eV": 0.65}, "shares_at_the_fermi_level_percent": {"Mn 3d": 67, "C 2p": 17, "Ca 3d": 10, "the rest": 7}, "states_at_the_fermi_level_per_eV_per_atom_of_its_element": {"Ca 3d": 0.13, "Mn 3d": 0.43, "C 2p": 0.11}}, "ground_state": {"method": "r²SCAN", "program": "our DFT code", "energy_above_hull_meV_per_atom": 90, "magnetic_order": "antiferromagnetic"}, "notes_on_the_results": {"notes": ["Within 1.5 eV of the Fermi level the density of states, per eV and atom and averaged over about 0.1 eV, is highest (1.08) at +1.25 eV. Within 1.5 eV of the Fermi level it is lowest (0.24) at −0.10 eV.", "The remaining notes are on the crystal's structure and ground state.", "Another structure of this formula, one from Alexandria in space group Fddd, lies 19 meV per atom below the crystal."]}, "run_times": {"this_property": ["Our DFT code, r²SCAN single point with density of states, 2 runs (10 atoms, 400 k-points, 2,527-point k-mesh for the density of states, spin-polarised): 43 to 57 s each on 16 vCPUs (Intel Xeon).", "Of these, the runs added for the analysis of the shells (methods run: r²SCAN) used 11 vCPU-minutes.", "Of these, the runs added for the analysis of the Fermi level (methods run: r²SCAN) used 15 vCPU-minutes.", "A calculation may also rest on runs that weren't added for it."]}}